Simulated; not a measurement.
{"formula": "Ta2FeCoIr2Zn2", "space_group": "P-4m2", "property": "electric field gradients and quadrupole couplings", "method": {"name": "r²SCAN", "program": "dft", "known_error": "These runs use the DFT code's usual PAW data, as the ground state did."}, "notes": ["The gradients are for atoms at rest. Vzz is the tensor's principal value of largest size. A coupling is the size of eQVzz/h, for the isotope's tabulated quadrupole moment Q (Stone, IAEA, INDC(NDS)-0833, 2021). A site's number counts its element's sites in the structure's order.", "Spin–orbit coupling is left out, which can move the gradients at and beside Ta and Ir. In our tests it moved some heavy elements' by next to nothing, and Bi's in Bi₂Se₃ by over half.", "The gradients are those of the magnetic state, whose order, uneven filling of the orbitals or slight distortion can give a site a gradient or an asymmetry that the structure's symmetry forbids. Where it makes a site's atoms differ, the largest is given. An NQR line leaves out the hyperfine field of that order, which would split it.", "The remaining notes are on the crystal's structure and ground state.", "r²SCAN puts the magnetic metals Cr, Fe and Co too low in energy beside many of their compounds, so one that has been made can seem unstable, most of all where that element is among its competing phases.", "r²SCAN can give a metal moments that are too large, or that the real one lacks, and can choose the wrong order."], "caution": "Some of these results are doubtful; see the notes after them.", "values": {"sites": {"Ta": {"Vzz_1e21_V_per_m2": -2.14, "asymmetry": 0.86, "isotope": "181Ta", "quadrupole_coupling_size_MHz": 164, "highest_NQR_line_MHz": 32.4}, "Fe": {"Vzz_1e21_V_per_m2": 0.89, "asymmetry": 0.89}, "Co": {"Vzz_1e21_V_per_m2": -0.73, "asymmetry": 0.76, "isotope": "59Co", "quadrupole_coupling_size_MHz": 7.46, "highest_NQR_line_MHz": 1.5}, "Ir1": {"Vzz_1e21_V_per_m2": 2.27, "asymmetry": 0.5, "Vzz_axis": "along c", "isotope": "191Ir", "quadrupole_coupling_size_MHz": 44.7, "highest_NQR_line_MHz": 23.3}, "Ir2": {"Vzz_1e21_V_per_m2": -2.37, "asymmetry": 0.21, "Vzz_axis": "along c", "isotope": "191Ir", "quadrupole_coupling_size_MHz": 46.7, "highest_NQR_line_MHz": 23.6}, "Zn": {"Vzz_1e21_V_per_m2": 0.36, "asymmetry": 0.43, "isotope": "67Zn", "quadrupole_coupling_size_MHz": 1.07, "highest_NQR_line_MHz": 0.31}}}, "structure": {"cell": {"a": 4.31, "c": 6.087}, "sites": [["Ta", "2g", 0, 0.5, 0.2486], ["Fe", "1a", 0, 0, 0], ["Co", "1c", 0.5, 0.5, 0.5], ["Ir", "1b", 0.5, 0.5, 0], ["Ir", "1d", 0, 0, 0.5], ["Zn", "2g", 0, 0.5, 0.7487]], "relaxed_in": "r²SCAN", "starting_structure": "a calculated one from the Open Quantum Materials Database"}, "ground_state": {"method": "r²SCAN", "program": "dft", "energy_above_hull_meV_per_atom": 44, "magnetic_order": "antiferromagnetic", "kind_of_order_is_decided_in_this_method": false}, "notes_on_the_results": {"notes": ["At Ir1, a coarser mesh of k-points changes the gradient by 13%.", "By Löwdin's projections in the DFT code, Ir1's d orbitals hold 8.08 electrons, and dxy + dx²−y² − (dxz + dyz)/2 − dz² is 0.00, with z along the axis of Vzz; Ir2's d orbitals hold 8.11 electrons, and dxy + dx²−y² − (dxz + dyz)/2 − dz² is +0.01, with z along the axis of Vzz. These counts move charge from anions to cations, so they compare only between sites with like neighbours, and to about 0.03 electron. A positive imbalance makes Vzz more positive, but uneven p orbitals, which aren't counted, often outweigh it.", "The gradient at Ir1 and Ir2 is less sure than the known error says.", "At Ta, Fe, Co and Zn, a coarser mesh of k-points may change the gradient by up to a quarter, or by 0.04 × 10²¹ V/m² where it is small.", "Where the asymmetry is near 1, Vzz's sign and axis say little."]}, "run_times": {"this_property": ["r²SCAN single point with electric field gradients (16 atoms, 896 k-points, spin-polarised): 4.0 min on 16 vCPUs (Intel Xeon).", "r²SCAN single point with electric field gradients on a coarser k-mesh as a check (16 atoms, 392 k-points, spin-polarised): 2.8 min on 16 vCPUs (Intel Xeon).", "r²SCAN single point (16 atoms, 384 k-points, spin-polarised): 2.8 min on 16 vCPUs (AMD EPYC).", "Together these used 2.6 vCPU-hours."]}}